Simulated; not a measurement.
{"subject": "A step of wet etching: the Si–N bond of Si(OH)₃–NHCH₃, attacked in water by H₃O⁺ (hydrolysis), with 3 further water molecules", "context": "The cluster is a free molecule that stands for one site of SiCN, with no lattice to hold it. The etchant is met in acid baths. Clusters and etchants are crossed systematically, so this needn't be a workable etch, and one step's rate isn't a film's etch rate.", "cluster_smiles": "C[NH:2][Si:1](O)(O)O", "etchant_smiles": "[OH3+:3]", "numbered_atoms": "1 is the centre, 2 leaves it, and 3 or an atom like it attacks. Protons on N, O, S and halogens are free to move, so the names are of the starting forms.", "total_charge": 1, "method": {"search": "A learned potential (OrbMol-v2), with a correction for the solvent that we fitted to DFT, searched at random for the complexes, intermediates and saddles, with protons passing directly or by way of the other molecules. It kept only paths on which the named etchant breaks the named bond, though a water may bind the centre too, and which leave the cluster's other bonds whole. So an attack by another of the molecules, on another bond or on a capping group may be faster. Most of that search ran on a quicker network that we taught to copy the potential, which then refined the lowest. All structures are closed shells, so no path by way of radicals, or of the solid's own electrons and holes, was searched.", "structures_and_vibrations": "B3LYP-D4 in PySCF, in a C-PCM continuum of water with SMD's radii (but at least 2 Å for metals), then converged the lowest candidates, followed each saddle downhill to both its ends by relaxations in short steps, and gave the vibrations, by differences of its forces. Its basis is def2-SVP on H to F, and def2-TZVP on heavier atoms without the main groups' f functions, with diffuse functions on N, chalcogens and halogens. Every structure, vibration and energy here is from DFT or beyond. ", "energies": "Final energies are single points by PySCF, in the def2-TZVPD basis with density fitting, in SMD's continuum of water at 25 °C, with SMD18's radii for Br and I and at least 2 Å for each metal. Elements past Kr have def2's scalar-relativistic core potentials, and there is no other relativity, no spin–orbit coupling and no counterpoise correction. The second continuum is C-PCM, with 1.2 times the van der Waals radii (1.32 Å for H, and at least 2.4 Å for metals) and no surface tensions. The values in a vacuum are on the same structures. There most ions with two or more negative charges don't bind their last electrons, which only the basis holds in. CCSD(T) is a composite estimate of its basis limit in a vacuum, with ωB97M-V's solvation energy added: Hartree–Fock in quadruple zeta, MP2's correlation extrapolated from triple and quadruple zeta (both by PySCF), and Psi4's DLPNO-CCSD(T) less its local MP2 in triple zeta, with its normal cut-offs, but for a tight one on pairs and looser ones on triples. The bases are jun-cc-pV(n+d)Z for H, B to F and Al to Cl, cc-pwCVnZ for the d block, and aug-cc-pwCVnZ less its highest diffuse shell for the heavier p block, with core potentials from Cu on. The d block's outer cores and the heavier p block's d shells are correlated, and other cores are frozen. On 14 small reactions of ours, the local approximation was 0.014 eV (0.6% of their mean size) from canonical CCSD(T) on average, and at most 0.04 eV (3%), and bound every complex a little too weakly.", "charges_and_bond_orders": "Charges, Wiberg's bond orders (both in intrinsic atomic orbitals) and frontier levels are ωB97M-V's in SMD. Atoms are numbered by their lines in that point's own structure, and angles are in degrees.", "free_energies": "A free energy adds to each method's energy the zero-point and thermal terms of a rigid rotor and harmonic oscillator, with Grimme's free-rotor entropy for soft modes, at 1 mol/L. Each state is the lowest arrangement that was found for it, with no symmetry number or entropy of conformers, so values are for one bond. Changes of conformer and of hydrogen bonds, the moves of protons away from an intermediate's centre or within the reactants' and products' complexes, and a metal's uptake of water are all taken to be fast.", "barriers_and_rates": "The barrier is the largest rise in free energy along the path, from the separate reactants, their complex, or any intermediate that is reached before that rise's top. B3LYP-D4, with estimated thermal terms, judges which minima off the path are so reached. But where such a minimum seemed deep enough to raise the barrier, and its way in lay within about 30 kJ/mol of that top, ωB97M-V at 25 °C settles it for all methods. Every method's barrier is along the path that is lowest by ωB97M-V, which needn't be its own lowest. Rates are Eyring's, with no tunnelling or recrossing. The continuum is that of pure water at 25 °C at every temperature, which is a rough stand-in for a hot or concentrated bath, and its own entropy is counted in the energy. Bringing molecules together costs a gas's entropy here, so a barrier from the separate reactants probably grows too fast with temperature, by roughly 15 kJ/mol in 100 K, and these rates give no reliable activation energy."}, "known_errors": "These calculations missed their check against measurements, in every method. On 31 measured rates of molecules in water, ωB97M-V's barriers are 13 kJ/mol (17%) off on average, which is over a hundredfold in rate. It orders 49 of 53 clearly different pairs of molecules' rates rightly, but its differences are about as far off as the measured ones are large. Against 19 etch rates of Si, Ge and their compounds, each taken as one site's barrier, it's 27 kJ/mol (30%) off, and orders only 16 of 21 clear pairs rightly, so it doesn't predict selectivities. Its 22 activation energies are 30 kJ/mol (51%) too low on average. No molecule tested an oxidation, fluoride's attack on Si, or any bond of Si or Ge but Si–O, and nothing tested HfO₂, ZrO₂, a low-k film or any III–V compound but AlN. For Si–N bonds, ωB97M-V's barriers are 38 kJ/mol (40%) too low on average against six etch rates of silicon nitride, and they wrongly make it faster than silica in dilute HF. Water's own path also runs in such a bath, so a barrier above water's doesn't mean that this etchant slows the step. In our own tests, three new searches in place of the one, with an earlier and less thorough way of following them up, moved 102 barriers by 4 kJ/mol (6%) on average, 13 of them by over 10, and by at most 26. Converging and vibrating the structures again in a triple-zeta basis on every atom moved 21 smaller cases' barriers by 1.2 kJ/mol (1.4%) on average, and by at most 4. The forces leave out the grid's response. Adding it, on a finer grid, moved 34 structures' free energies by 0.3 kJ/mol on average (0.4% of a typical barrier), and by at most 3.", "separate_reactants": {"about": "The zero of every level is the cluster alone at 1 mol/L, and the etchant together with its waters at 1 mol/L, each in the continuum.", "cluster": {"centre": "Si3", "centre's_charge": 1.91, "centre's_neighbours": [{"atoms": "Si3–N2", "group": "NH(C), which leaves", "length_ang": 1.69, "bond_order": 0.82, "charge": -0.9, "hydrogen_bonds_accepted": 0}, {"atoms": "Si3–O4", "group": "OH", "length_ang": 1.644, "bond_order": 0.73, "charge": -0.92, "hydrogen_bonds_accepted": 0, "angle_from_the_leaving_atom": 107}, {"atoms": "Si3–O5", "group": "OH", "length_ang": 1.65, "bond_order": 0.72, "charge": -0.92, "hydrogen_bonds_accepted": 0, "angle_from_the_leaving_atom": 118}, {"atoms": "Si3–O6", "group": "OH", "length_ang": 1.647, "bond_order": 0.74, "charge": -0.92, "hydrogen_bonds_accepted": 0, "angle_from_the_leaving_atom": 109}], "highest_filled_eV": -9.259, "lowest_empty_eV": 0.706}, "etchant_with_its_waters": {"molecules": "H₃O⁺ + 3 H₂O", "highest_filled_eV": -12.24, "imaginary_modes_counted_as_real_per_cm": ["30i"]}}, "mechanism": "associative: the centre takes a new group, and the bond breaks afterwards", "lowest_path_found": [{"point": "the reactants' complex", "molecules": "SiCH₈NO₃⁺ + 4 H₂O", "free_energy_at_25_C_kJ_per_mol": {"ωB97M-V": -18.0, "PBE0-D3(BJ)": -23.1, "r²SCAN-D4": -24.6, "LC-ωPBE-D3(BJ)": -15.6, "CCSD(T)": -19.7, "ωB97M-V in C-PCM": -26.9}, "energy_without_thermal_terms_by_ωB97M-V_kJ_per_mol": -96.1, "centre": "Si3", "centre's_charge": 1.94, "centre's_neighbours": [{"atoms": "Si3–N2", "group": "NH₂(C), which leaves", "length_ang": 1.838, "bond_order": 0.52, "charge": -0.67, "hydrogen_bonds_accepted": 0}, {"atoms": "Si3–O4", "group": "OH", "length_ang": 1.619, "bond_order": 0.8, "charge": -0.9, "hydrogen_bonds_accepted": 0, "angle_from_the_leaving_atom": 108}, {"atoms": "Si3–O5", "group": "OH", "length_ang": 1.609, "bond_order": 0.82, "charge": -0.93, "hydrogen_bonds_accepted": 0, "angle_from_the_leaving_atom": 106}, {"atoms": "Si3–O6", "group": "OH", "length_ang": 1.607, "bond_order": 0.82, "charge": -0.93, "hydrogen_bonds_accepted": 0, "angle_from_the_leaving_atom": 105}]}, {"point": "saddle 1", "what": "Between the two ends of its descents, Si3–O7 forms.", "unstable_mode_per_cm": "146i", "that_mode_mostly_changes": ["Si3–O7"], "free_energy_at_25_C_kJ_per_mol": {"ωB97M-V": -10.8, "PBE0-D3(BJ)": -5.4, "r²SCAN-D4": -11.2, "LC-ωPBE-D3(BJ)": -3.9, "CCSD(T)": -11.1, "ωB97M-V in C-PCM": -22.9}, "energy_without_thermal_terms_by_ωB97M-V_kJ_per_mol": -92.0, "centre": "Si3", "centre's_charge": 1.88, "centre's_neighbours": [{"atoms": "Si3–N2", "group": "NH₂(C), which leaves", "length_ang": 1.877, "bond_order": 0.5, "charge": -0.63, "hydrogen_bonds_accepted": 0}, {"atoms": "Si3–O4", "group": "OH", "length_ang": 1.625, "bond_order": 0.79, "charge": -0.93, "hydrogen_bonds_accepted": 0, "angle_from_the_leaving_atom": 96}, {"atoms": "Si3–O5", "group": "OH", "length_ang": 1.641, "bond_order": 0.75, "charge": -0.91, "hydrogen_bonds_accepted": 0, "angle_from_the_leaving_atom": 92}, {"atoms": "Si3–O6", "group": "OH", "length_ang": 1.626, "bond_order": 0.79, "charge": -0.92, "hydrogen_bonds_accepted": 0, "angle_from_the_leaving_atom": 96}, {"atoms": "Si3–O7", "group": "OH₂", "length_ang": 2.305, "bond_order": 0.22, "charge": -0.74, "hydrogen_bonds_accepted": 0, "angle_from_the_leaving_atom": 175}]}, {"point": "intermediate 1", "what": "an adduct", "molecules": "SiCH₁₀NO₄⁺ + 3 H₂O", "free_energy_at_25_C_kJ_per_mol": {"ωB97M-V": -19.9, "PBE0-D3(BJ)": -15.2, "r²SCAN-D4": -22.4, "LC-ωPBE-D3(BJ)": -16.3, "CCSD(T)": -21.9, "ωB97M-V in C-PCM": -23.5}, "energy_without_thermal_terms_by_ωB97M-V_kJ_per_mol": -105.4, "centre": "Si3", "centre's_charge": 1.86, "centre's_neighbours": [{"atoms": "Si3–N2", "group": "NH₂(C), which leaves", "length_ang": 1.928, "bond_order": 0.45, "charge": -0.62, "hydrogen_bonds_accepted": 0}, {"atoms": "Si3–O4", "group": "OH", "length_ang": 1.646, "bond_order": 0.75, "charge": -0.93, "hydrogen_bonds_accepted": 0, "angle_from_the_leaving_atom": 88}, {"atoms": "Si3–O5", "group": "OH", "length_ang": 1.655, "bond_order": 0.72, "charge": -0.92, "hydrogen_bonds_accepted": 0, "angle_from_the_leaving_atom": 89}, {"atoms": "Si3–O6", "group": "OH", "length_ang": 1.655, "bond_order": 0.72, "charge": -0.92, "hydrogen_bonds_accepted": 0, "angle_from_the_leaving_atom": 89}, {"atoms": "Si3–O10", "group": "OH₂", "length_ang": 1.912, "bond_order": 0.41, "charge": -0.71, "hydrogen_bonds_accepted": 0, "angle_from_the_leaving_atom": 178}]}, {"point": "saddle 2", "what": "Between the two ends of its descents, Si3–N2 breaks and H25 moves from O10 to O9.", "unstable_mode_per_cm": "70i", "that_mode_mostly_changes": ["N2–Si3"], "free_energy_at_25_C_kJ_per_mol": {"ωB97M-V": 14.8, "PBE0-D3(BJ)": 15.4, "r²SCAN-D4": 6.4, "LC-ωPBE-D3(BJ)": 19.8, "CCSD(T)": 17.7, "ωB97M-V in C-PCM": 14.3}, "energy_without_thermal_terms_by_ωB97M-V_kJ_per_mol": -53.2, "centre": "Si3", "centre's_charge": 1.92, "centre's_neighbours": [{"atoms": "Si3–N2", "group": "NH₂(C), which leaves", "length_ang": 2.619, "bond_order": 0.16, "charge": -0.67, "hydrogen_bonds_accepted": 0}, {"atoms": "Si3–O4", "group": "OH", "length_ang": 1.644, "bond_order": 0.75, "charge": -0.91, "hydrogen_bonds_accepted": 0, "angle_from_the_leaving_atom": 81}, {"atoms": "Si3–O5", "group": "OH", "length_ang": 1.636, "bond_order": 0.74, "charge": -0.89, "hydrogen_bonds_accepted": 1, "angle_from_the_leaving_atom": 81}, {"atoms": "Si3–O6", "group": "OH", "length_ang": 1.643, "bond_order": 0.75, "charge": -0.91, "hydrogen_bonds_accepted": 0, "angle_from_the_leaving_atom": 81}, {"atoms": "Si3–O10", "group": "OH", "length_ang": 1.689, "bond_order": 0.63, "charge": -0.85, "hydrogen_bonds_accepted": 1, "angle_from_the_leaving_atom": 179}], "other_changing_bonds": [{"atoms": "O9–H25", "length_ang": 1.038, "bond_order": 0.63}, {"atoms": "O10–H25", "length_ang": 1.497, "bond_order": 0.2}]}, {"point": "the products' complex", "molecules": "SiH₄O₄ + CH₆N⁺ + 3 H₂O", "free_energy_at_25_C_kJ_per_mol": {"ωB97M-V": -85.4, "PBE0-D3(BJ)": -86.8, "r²SCAN-D4": -90.6, "LC-ωPBE-D3(BJ)": -81.2, "CCSD(T)": -88.3, "ωB97M-V in C-PCM": -94.6}, "energy_without_thermal_terms_by_ωB97M-V_kJ_per_mol": -162.6, "centre": "Si3", "centre's_charge": 1.95, "centre's_neighbours": [{"atoms": "Si3–N2", "group": "NH₃(C), which leaves", "length_ang": 4.224, "bond_order": 0, "charge": -0.47, "hydrogen_bonds_accepted": 0}, {"atoms": "Si3–O4", "group": "OH", "length_ang": 1.634, "bond_order": 0.76, "charge": -0.91, "hydrogen_bonds_accepted": 0}, {"atoms": "Si3–O5", "group": "OH", "length_ang": 1.625, "bond_order": 0.77, "charge": -0.94, "hydrogen_bonds_accepted": 0}, {"atoms": "Si3–O6", "group": "OH", "length_ang": 1.628, "bond_order": 0.77, "charge": -0.94, "hydrogen_bonds_accepted": 0}, {"atoms": "Si3–O9", "group": "OH", "length_ang": 1.657, "bond_order": 0.7, "charge": -0.9, "hydrogen_bonds_accepted": 1}]}], "barrier": {"at_25_C_kJ_per_mol": {"ωB97M-V": 34.8, "PBE0-D3(BJ)": 38.5, "r²SCAN-D4": 31.0, "LC-ωPBE-D3(BJ)": 36.1, "CCSD(T)": 39.6, "ωB97M-V in C-PCM": 41.2}, "range_over_the_methods_kJ_per_mol": 10.2, "that_range_as_percent_of_ωB97M-V's_barrier": 29, "by_ωB97M-V_it_runs": "from intermediate 1 to saddle 2", "its_parts_by_ωB97M-V_kJ_per_mol": {"energy_in_a_vacuum": 65.8, "the_continuum": -13.6, "zero_point_energy": -13.0, "thermal_enthalpy": 0.7, "minus_T_times_entropy": -5.1}, "the_same_rise_by_the_structures'_B3LYP-D4_kJ_per_mol": 26.1}, "rates": [{"celsius": 25, "barrier_by_ωB97M-V_kJ_per_mol": 34.8, "log10_of_the_rate_per_second_with_1_mol_per_L_of_etchant": {"ωB97M-V": 6.7, "PBE0-D3(BJ)": 6.1, "r²SCAN-D4": 7.4, "LC-ωPBE-D3(BJ)": 6.5, "CCSD(T)": 5.8, "ωB97M-V in C-PCM": 5.6}, "log10_of_the_dilute_rate_constant_from_the_separate_reactants_by_ωB97M-V_L_per_mol_s": "so high that the reactants' meeting would limit it"}, {"celsius": 80, "barrier_by_ωB97M-V_kJ_per_mol": 34.3, "log10_of_the_rate_per_second_with_1_mol_per_L_of_etchant": {"ωB97M-V": 7.8, "PBE0-D3(BJ)": 7.2, "r²SCAN-D4": 8.3, "LC-ωPBE-D3(BJ)": 7.6, "CCSD(T)": 7.1, "ωB97M-V in C-PCM": 6.8}}, {"celsius": 160, "barrier_by_ωB97M-V_kJ_per_mol": 41.3, "log10_of_the_rate_per_second_with_1_mol_per_L_of_etchant": {"ωB97M-V": 8.0, "PBE0-D3(BJ)": 7.9, "r²SCAN-D4": 9.0, "LC-ωPBE-D3(BJ)": 7.4, "CCSD(T)": 7.6, "ωB97M-V in C-PCM": 8.0}}], "another_path": {"mechanism": "associative: the centre takes a new group, and the bond breaks afterwards", "points": ["the reactants' complex", "saddle 1", "intermediate 1", {"point": "saddle 3", "what": "Between the two ends of its descents, H20 moves from O10 to O7.", "unstable_mode_per_cm": "408i", "that_mode_mostly_changes": ["O10–H20", "O7–H20"], "free_energy_at_25_C_kJ_per_mol": {"ωB97M-V": -10.3, "PBE0-D3(BJ)": -13.2, "r²SCAN-D4": -21.1, "LC-ωPBE-D3(BJ)": -13.0, "CCSD(T)": -8.7, "ωB97M-V in C-PCM": -13.8}, "energy_without_thermal_terms_by_ωB97M-V_kJ_per_mol": -87.5, "note": "By ωB97M-V, with the thermal terms, it lies under a neighbouring minimum, and so is no barrier from that side.", "centre": "Si3", "centre's_charge": 1.86, "centre's_neighbours": [{"atoms": "Si3–N2", "group": "NH₂(C), which leaves", "length_ang": 1.951, "bond_order": 0.43, "charge": -0.62, "hydrogen_bonds_accepted": 0}, {"atoms": "Si3–O4", "group": "OH", "length_ang": 1.66, "bond_order": 0.73, "charge": -0.91, "hydrogen_bonds_accepted": 0, "angle_from_the_leaving_atom": 88}, {"atoms": "Si3–O5", "group": "OH", "length_ang": 1.666, "bond_order": 0.72, "charge": -0.92, "hydrogen_bonds_accepted": 0, "angle_from_the_leaving_atom": 86}, {"atoms": "Si3–O6", "group": "OH", "length_ang": 1.673, "bond_order": 0.68, "charge": -0.88, "hydrogen_bonds_accepted": 1, "angle_from_the_leaving_atom": 87}, {"atoms": "Si3–O10", "group": "OH", "length_ang": 1.812, "bond_order": 0.51, "charge": -0.8, "hydrogen_bonds_accepted": 1, "angle_from_the_leaving_atom": 178}], "other_changing_bonds": [{"atoms": "O7–H20", "length_ang": 1.159, "bond_order": 0.47}, {"atoms": "O10–H20", "length_ang": 1.261, "bond_order": 0.37}]}, {"point": "intermediate 2", "what": "an adduct", "molecules": "SiCH₉NO₄ + H₃O⁺ + 2 H₂O", "free_energy_at_25_C_kJ_per_mol": {"ωB97M-V": -5.0, "PBE0-D3(BJ)": -7.8, "r²SCAN-D4": -15.7, "LC-ωPBE-D3(BJ)": -7.3, "CCSD(T)": -3.6, "ωB97M-V in C-PCM": -7.3}, "energy_without_thermal_terms_by_ωB97M-V_kJ_per_mol": -87.6, "centre": "Si3", "centre's_charge": 1.86, "centre's_neighbours": [{"atoms": "Si3–N2", "group": "NH₂(C), which leaves", "length_ang": 1.963, "bond_order": 0.42, "charge": -0.61, "hydrogen_bonds_accepted": 0}, {"atoms": "Si3–O4", "group": "OH", "length_ang": 1.664, "bond_order": 0.72, "charge": -0.91, "hydrogen_bonds_accepted": 0, "angle_from_the_leaving_atom": 87}, {"atoms": "Si3–O5", "group": "OH", "length_ang": 1.67, "bond_order": 0.71, "charge": -0.92, "hydrogen_bonds_accepted": 0, "angle_from_the_leaving_atom": 85}, {"atoms": "Si3–O6", "group": "OH", "length_ang": 1.677, "bond_order": 0.67, "charge": -0.89, "hydrogen_bonds_accepted": 1, "angle_from_the_leaving_atom": 87}, {"atoms": "Si3–O10", "group": "OH", "length_ang": 1.786, "bond_order": 0.54, "charge": -0.83, "hydrogen_bonds_accepted": 1, "angle_from_the_leaving_atom": 177}]}, {"point": "saddle 4", "what": "Between the two ends of its descents, Si3–N2 breaks.", "unstable_mode_per_cm": "71i", "that_mode_mostly_changes": ["N2–Si3"], "free_energy_at_25_C_kJ_per_mol": {"ωB97M-V": 18.8, "PBE0-D3(BJ)": 17.9, "r²SCAN-D4": 9.9, "LC-ωPBE-D3(BJ)": 24.0, "CCSD(T)": 22.0, "ωB97M-V in C-PCM": 18.0}, "energy_without_thermal_terms_by_ωB97M-V_kJ_per_mol": -65.6, "centre": "Si3", "centre's_charge": 1.91, "centre's_neighbours": [{"atoms": "Si3–N2", "group": "NH₂(C), which leaves", "length_ang": 2.532, "bond_order": 0.19, "charge": -0.67, "hydrogen_bonds_accepted": 0}, {"atoms": "Si3–O4", "group": "OH", "length_ang": 1.662, "bond_order": 0.69, "charge": -0.86, "hydrogen_bonds_accepted": 1, "angle_from_the_leaving_atom": 81}, {"atoms": "Si3–O5", "group": "OH", "length_ang": 1.639, "bond_order": 0.77, "charge": -0.9, "hydrogen_bonds_accepted": 0, "angle_from_the_leaving_atom": 82}, {"atoms": "Si3–O6", "group": "OH", "length_ang": 1.657, "bond_order": 0.71, "charge": -0.88, "hydrogen_bonds_accepted": 1, "angle_from_the_leaving_atom": 82}, {"atoms": "Si3–O10", "group": "OH", "length_ang": 1.674, "bond_order": 0.67, "charge": -0.89, "hydrogen_bonds_accepted": 1, "angle_from_the_leaving_atom": 176}]}, "the products' complex"], "barrier_at_25_C_kJ_per_mol": {"ωB97M-V": 38.7, "PBE0-D3(BJ)": 41.0, "r²SCAN-D4": 34.5, "LC-ωPBE-D3(BJ)": 40.2, "CCSD(T)": 44.0, "ωB97M-V in C-PCM": 44.9}}, "net_reaction": {"about": "That bond's reaction with the neutral reagent, between separate molecules in the continuum with no explicit water, each at 1 mol/L but for water, which is pure. Against eight measured equilibria, ωB97M-V's net reactions are 28 kJ/mol (109%) too favourable for the four in which HF replaces a borate's OH, and 6 (47%) off on average for the rest.", "smiles": "CN[Si](O)(O)O + O >> CN + O[Si](O)(O)O", "free_energy_at_25_C_kJ_per_mol": {"ωB97M-V": -51.2, "PBE0-D3(BJ)": -49.0, "r²SCAN-D4": -54.4, "LC-ωPBE-D3(BJ)": -47.6, "CCSD(T)": -51.2, "ωB97M-V in C-PCM": -50.9}, "energy_without_thermal_terms_by_ωB97M-V_kJ_per_mol": -41.5}, "starts_in_the_search": 10223, "series": ["Si(OH)₃ bound to N, in which what changes is the group that leaves", "Si(OH)₃–NHCH₃ with each etchant"], "structures_ang": {"the separate cluster": ["C -0.299 1.884 -0.171", "N -0.556 0.583 0.443", "Si 0.152 -0.886 -0.002", "O -0.042 -1.040 -1.627", "O 1.776 -1.067 0.225", "O -0.544 -2.091 0.879", "H 0.009 1.751 -1.219", "H 0.500 2.450 0.342", "H -1.209 2.506 -0.171", "H -0.964 0.646 1.374", "H 0.567 -1.616 -2.111", "H 2.122 -0.992 1.127", "H -1.512 -2.130 0.911"], "the reactants' complex": ["C 0.272 -1.606 2.417", "N 0.839 -0.460 1.640", "Si -0.243 1.011 1.431", "O -0.461 1.670 2.893", "O -1.620 0.456 0.811", "O 0.622 2.058 0.572", "O 1.168 1.422 -1.936", "O -1.468 -1.056 -1.363", "O 1.243 -1.181 -1.083", "O -1.250 1.102 -3.091", "H -0.613 -1.983 1.892", "H -0.008 -1.263 3.421", "H 1.028 -2.396 2.491", "H 1.109 -0.801 0.686", "H -1.098 1.292 3.519", "H -1.632 -0.132 0.001", "H 0.853 1.874 -0.386", "H 0.310 1.408 -2.440", "H 1.724 -0.166 2.075", "H 1.787 1.962 -2.451", "H -1.991 -1.869 -1.432", "H -0.518 -1.328 -1.340", "H 1.897 -1.806 -1.430", "H 1.422 -0.313 -1.516", "H -1.889 1.787 -2.840", "H -1.483 0.320 -2.540"], "saddle 1": ["C -0.050 3.230 1.004", "N -1.001 2.243 1.589", "Si -0.910 0.475 0.964", "O 0.625 0.222 1.436", "O -2.138 -0.008 1.938", "O -1.228 0.835 -0.589", "O -0.946 -1.740 0.328", "O 1.978 -1.641 -2.281", "O -0.745 -1.173 -2.341", "O 1.782 -2.011 0.451", "H -0.212 4.212 1.466", "H 0.976 2.893 1.194", "H -0.222 3.293 -0.077", "H -1.959 2.588 1.454", "H 1.134 -0.566 1.123", "H -2.384 -0.943 1.874", "H 0.219 -1.341 -2.468", "H -0.877 2.230 2.609", "H -1.061 -1.794 -0.647", "H -0.060 -2.136 0.480", "H 2.304 -2.391 -2.805", "H 2.531 -0.890 -2.552", "H -1.080 0.172 -1.307", "H -1.175 -1.324 -3.195", "H 1.991 -1.930 -0.509", "H 2.507 -2.508 0.859"], "intermediate 1": ["C 3.176 -0.401 -1.998", "N 2.457 -0.640 -0.721", "Si 0.669 0.051 -0.514", "O 0.641 -0.599 0.998", "O 0.181 -0.870 -1.799", "O 1.258 1.584 -0.725", "O -1.516 2.208 1.777", "O -3.021 -1.003 0.162", "O -1.655 -0.437 2.532", "O -1.097 0.770 -0.364", "H 4.175 -0.855 -1.956", "H 3.269 0.679 -2.162", "H 2.604 -0.846 -2.821", "H 3.022 -0.269 0.050", "H -0.166 -0.531 1.559", "H -0.712 -0.741 -2.147", "H 0.622 2.307 -0.815", "H -1.574 1.390 2.321", "H 2.419 -1.650 -0.548", "H -0.735 2.681 2.104", "H -3.933 -0.719 -0.007", "H -2.945 -1.881 -0.247", "H -2.295 -0.766 1.865", "H -1.775 -0.985 3.322", "H -1.232 1.421 0.401", "H -1.836 0.102 -0.266"], "saddle 2": ["C -2.138 -1.751 0.865", "N -1.971 -0.351 1.282", "Si -0.508 1.135 -0.302", "O -1.689 0.709 -1.363", "O 0.615 0.016 0.102", "O -0.884 2.265 0.830", "O 0.771 -1.170 2.499", "O 2.825 -0.729 -1.229", "O 2.690 1.477 -2.354", "O 0.447 2.066 -1.339", "H -1.152 -2.195 0.667", "H -2.653 -2.371 1.618", "H -2.719 -1.795 -0.069", "H -2.889 0.066 1.458", "H -2.454 0.234 -1.012", "H 0.609 -0.432 0.989", "H -1.517 2.030 1.521", "H 1.685 -1.132 2.822", "H -1.479 -0.321 2.177", "H 0.560 -2.117 2.464", "H 1.985 -0.580 -0.717", "H 2.654 -1.490 -1.807", "H 2.616 1.418 -3.324", "H 2.835 0.494 -1.963", "H 1.765 1.761 -1.979", "H -0.005 2.763 -1.838"], "the products' complex": ["C -1.599 2.442 1.914", "N -0.720 1.722 0.962", "Si 1.798 -0.400 -1.684", "O 3.058 -0.138 -2.691", "O 0.490 0.376 -2.256", "O 2.341 0.130 -0.243", "O 0.711 -0.574 1.820", "O -1.839 -0.060 -0.946", "O 1.368 -1.997 -1.590", "O -0.755 -2.277 0.231", "H -2.269 1.716 2.390", "H -0.979 2.934 2.674", "H -2.186 3.190 1.367", "H -0.070 2.360 0.487", "H 2.931 -0.283 -3.640", "H -0.398 0.222 -1.841", "H 1.826 -0.125 0.562", "H 2.050 -2.632 -1.317", "H 1.037 -0.886 2.678", "H 0.163 -1.302 1.442", "H -1.264 1.222 0.227", "H -2.688 -0.136 -1.408", "H -0.151 0.987 1.433", "H -0.056 -2.405 -0.448", "H -1.664 -0.934 -0.522", "H -1.135 -3.152 0.401"], "saddle 3": ["C -1.502 -2.794 0.608", "N -1.163 -1.473 1.194", "Si 0.547 -0.648 0.743", "O 1.293 -1.947 1.457", "O 0.046 0.628 1.691", "O 0.061 -0.692 -0.857", "O 2.071 2.158 -1.079", "O -0.299 3.142 -1.127", "O -2.014 1.057 -1.379", "O 2.104 0.140 0.257", "H -0.731 -3.521 0.888", "H -2.478 -3.132 0.982", "H -1.538 -2.705 -0.483", "H -1.904 -0.806 0.953", "H 2.256 -2.004 1.371", "H 0.645 1.387 1.733", "H 0.729 -0.451 -1.516", "H -1.205 -1.546 2.216", "H 2.316 1.945 -1.995", "H 2.091 1.187 -0.445", "H -0.977 2.420 -1.222", "H -0.509 3.589 -0.292", "H -2.390 0.939 -2.265", "H -1.350 0.338 -1.277", "H 2.782 0.244 0.943", "H 1.119 2.546 -1.100"], "intermediate 2": ["C -1.511 -2.795 0.622", "N -1.166 -1.470 1.192", "Si 0.560 -0.654 0.737", "O 1.281 -1.961 1.472", "O 0.047 0.626 1.680", "O 0.062 -0.718 -0.863", "O 2.051 2.194 -1.082", "O -0.283 3.129 -1.106", "O -1.978 1.057 -1.386", "O 2.097 0.114 0.247", "H -0.746 -3.524 0.912", "H -2.491 -3.124 0.996", "H -1.544 -2.720 -0.471", "H -1.901 -0.801 0.940", "H 2.244 -2.021 1.397", "H 0.647 1.385 1.709", "H 0.737 -0.480 -1.516", "H -1.211 -1.530 2.214", "H 2.300 1.991 -2.001", "H 2.079 1.277 -0.509", "H -0.955 2.399 -1.214", "H -0.490 3.555 -0.259", "H -2.350 0.948 -2.275", "H -1.322 0.329 -1.283", "H 2.772 0.217 0.936", "H 1.071 2.576 -1.090"], "saddle 4": ["C -0.115 -2.892 0.075", "N 0.153 -2.239 -1.219", "Si 0.129 0.292 -1.257", "O 1.343 0.068 -0.145", "O 0.448 0.043 -2.845", "O -1.420 0.043 -0.724", "O 0.695 3.419 1.059", "O 0.763 1.162 2.206", "O -1.684 0.439 2.055", "O 0.172 1.965 -1.190", "H -1.107 -2.592 0.442", "H 0.631 -2.571 0.816", "H -0.087 -3.993 0.010", "H 1.062 -2.551 -1.575", "H 1.739 -0.812 -0.071", "H 0.438 -0.855 -3.202", "H -1.819 -0.827 -0.865", "H -1.737 0.330 1.078", "H 0.774 2.145 1.869", "H 1.549 3.876 0.996", "H -0.235 0.897 2.259", "H 1.103 0.656 1.407", "H -2.321 1.137 2.275", "H -0.527 -2.566 -1.910", "H 0.547 2.999 0.173", "H -0.494 2.430 -1.717"]}, "run_times": ["search by a learned potential (OrbMol-v2) plus a model of solvation (26 atoms): 751 s on 32 vCPUs (AMD EPYC).", "convergence of saddles, with the descents to their ends, by B3LYP-D4 in C-PCM water, in PySCF, 4 runs (26 atoms): 381 to 773 s each on 8 vCPUs (AMD EPYC).", "relaxation of the lowest candidates by B3LYP-D4 in C-PCM water, in PySCF, 4 runs (26 atoms): 319 to 508 s each on 8 vCPUs (AMD EPYC, Intel Xeon).", "vibrations by B3LYP-D4 in C-PCM water, in PySCF, 8 runs (26 atoms): 553 to 803 s each on 16 vCPUs (AMD EPYC, Intel Xeon).", "search by a learned potential (OrbMol-v2) plus a model of solvation, 2 runs (13 atoms): 145 to 310 s each on 16 vCPUs (AMD EPYC).", "relaxation of the lowest candidates by B3LYP-D4 in C-PCM water, in PySCF, 5 runs (3 to 13 atoms): 12 to 163 s each on 4 vCPUs (AMD EPYC).", "vibrations by B3LYP-D4 in C-PCM water, in PySCF, 5 runs (3 to 13 atoms): 7 to 278 s each on 4 vCPUs (AMD EPYC, Intel Xeon).", "search by a learned potential (OrbMol-v2) plus a model of solvation, 3 runs (3 to 9 atoms): 10 to 208 s each on 4 vCPUs (AMD EPYC).", "def2-TZVPD single points in PySCF, in four functionals in SMD water, and in ωB97M-V also in C-PCM and a vacuum, 13 runs (3 to 26 atoms): 18 to 766 s each on 4 vCPUs (AMD EPYC, Intel Xeon)."]}